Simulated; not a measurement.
{"formula": "Cu2ZrS3", "space_group": "P2_1/m", "property": "one free layer's structure and bands, and the energy to peel it off the crystal", "method": {"name": "r²SCAN+rVV10, with HSE06 for the gap that is marked so", "program": "dft", "known_error": "In our tests its exfoliation energies lay within the wide scatter of measurements for three crystals and 35% under the one measurement for a fourth, the gaps of 11 monolayers were on average a fifth narrower than tunnelling spectra give on a substrate (which itself narrows them), and the ionisation energies of three dichalcogenides were within 0.15 eV of the usual values on a substrate, so that with the narrow gaps their affinities came out 0.4 to 0.6 eV too large, while wide-gap BN's ionisation energy was 1.5 eV too small. Those tests were all without HSE06."}, "notes": ["X lies along the layer's a, and Y along its b.", "The layer's values leave out spin–orbit coupling.", "The shortest contact between the crystal's layers is S–S.", "The layer was relaxed with about 14 Å of vacuum between its images, keeping its symmetry, and wasn't tested for distortions or unstable vibrations. Its cell is converged to about 0.3% by its stress, with any steps made between relaxations in fixed cells.", "The space group and the ground state are the bulk crystal's, as are the sizes of the errors in the later notes, though their warnings about the method hold for the layer too.", "The remaining notes are on the crystal's structure and ground state.", "r²SCAN+rVV10 puts Cu's and Ag's filled d levels too high, so such a compound's gap is typically 0.6 to 1.1 eV too narrow, and can close."], "caution": "Some of these results are doubtful; see the notes after them.", "structure": {"free_layer": {"layer_group_in_its_standard_setting": "p2_1/m11", "cell": {"a": 3.642, "b": 10.916, "gamma": 90.0}, "columns": ["element", "x", "y", "height_Å"], "atoms": [["Cu", 0.75, 0.9625, -0.915], ["Cu", 0.75, 0.5836, -0.026], ["Cu", 0.25, 0.4164, 0.026], ["Cu", 0.25, 0.0375, 0.915], ["Zr", 0.75, 0.2168, -0.317], ["Zr", 0.25, 0.7832, 0.317], ["S", 0.25, 0.081, -1.585], ["S", 0.75, 0.755, -1.432], ["S", 0.75, 0.4108, -1.426], ["S", 0.25, 0.5893, 1.426], ["S", 0.25, 0.245, 1.432], ["S", 0.75, 0.919, 1.585]], "relaxed_in": "r²SCAN+rVV10"}, "bulk_crystal": {"cell": {"a": 6.589, "b": 3.65, "c": 9.641, "beta": 97.35}, "sites": [["Cu", "2e", 0.0805, 0.25, 0.412], ["Cu", "2e", 0.5915, 0.25, 0.0816], ["Zr", "2e", 0.2506, 0.25, 0.7018], ["S", "2e", 0.58, 0.25, 0.8387], ["S", "2e", 0.7304, 0.25, 0.4971], ["S", "2e", 0.9351, 0.25, 0.1793]], "relaxed_in": "r²SCAN+rVV10", "starting_structure": "a calculated one from the Alexandria database"}}, "values": {"exfoliation_energy_meV_per_Å2": 19.4, "exfoliation_energy_meV_per_atom": 65, "layer_band_gap_eV": 0.81, "layer_gap_is_direct": null, "layer_least_direct_gap_eV": 0.84, "layer_least_direct_gap_at": "Γ", "layer_band_gap_hse06_eV": 1.48, "layer_ionisation_energy_eV": 5.45, "layer_electron_affinity_eV": 4.64, "layer_magnetic_order": "none", "layer_thickness_between_outermost_nuclei_Å": 3.17, "layer_strain_when_freed_percent": {"least": -0.4, "greatest": -0.2}, "layer_spacing_in_the_crystal_Å": 5.75, "shortest_contact_between_layers_Å": 3.55}, "ground_state": {"method": "r²SCAN+rVV10", "program": "dft", "energy_above_hull_meV_per_atom": 85, "magnetic_order": "none"}, "notes_on_the_results": {"notes": ["The layer's gap comes out indirect, with its valence top at Y and its conduction bottom at Γ, but by under 0.1 eV, too little for the method to settle.", "In HSE06, by the DFT code, at the same positions and without spin–orbit coupling, the layer's gap is 1.48 eV, direct or nearly so. The crystal's gap in HSE06 is 1.35 eV.", "The remaining notes are on the crystal's structure and ground state.", "The crystal lies 85 meV per atom above another structure of this formula, one built by analogy with a form of Cu₂ZrTe₃, in space group C2/m."]}, "run_times": {"this_property": ["r²SCAN+rVV10 single point, 9 runs (12 atoms, 189 k-points): 7 to 15 s each on 16 vCPUs (AMD EPYC), summing to 1.7 min.", "r²SCAN+rVV10 single point, 2 runs (12 atoms, 27 k-points, cell with vacuum): 20 to 22 s each on 4 vCPUs (AMD EPYC).", "r²SCAN+rVV10 relaxation in a fixed cell, 4 runs (12 atoms, 27 k-points, cell with vacuum): from 9 s to 11 s (both of those: 6 steps) on 16 vCPUs (AMD EPYC), summing to 40 s.", "r²SCAN+rVV10 single point with band energies, 2 runs (12 atoms, 27 k-points, cell with vacuum): 15 s (bands at 42 k-points) and 18 s (bands at 77 k-points) on 16 vCPUs (AMD EPYC).", "HSE06 single point with band energies (12 atoms, 18 k-points, bands at 2 k-points, cell with vacuum): 21 s on 32 vCPUs (AMD EPYC).", "HSE06 single point with band energies (12 atoms, 72 k-points, bands at 2 k-points): 24 s on 16 vCPUs (AMD EPYC).", "Together these used 67 vCPU-minutes."]}}